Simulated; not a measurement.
{"formula": "Al0.733V0.267Sb", "space_group": "F-43m", "property": "random alloy", "of": {"alloy": "Al1-xVxSb", "x": 0.267}, "method": {"name": "r²SCAN+rVV10 on a special quasirandom cell of 60 atoms, at 0 K and without the entropy of mixing; the gap is HSE06's without spin–orbit coupling, from that cell's highest filled level to its lowest empty one", "program": "The DFT code, and icet 4.0 for the arrangement", "known_error": "In our tests on 44 magnetic insulators of 3d metals, HSE06 missed the measured gap, mostly an edge of absorption, by 0.7 eV on average, and was usually too wide."}, "notes": ["The gap is that of one small arrangement, whose outermost levels may lie on a few atoms, so it can differ in a larger cell.", "The cell's spins were started in the ferromagnetic order that was found for VSb. No other start was tried, so a lower state may exist, and a real alloy's spins may be disordered. The mixing energy is taken from each end member's own lowest state, which for AlSb has no moments.", "Without a U, r²SCAN's gap in a compound with moments on an open d shell can be several times too narrow, or missing.", "HSE06 can hold up the moments of an open d shell, and open a false gap in a compound that is really a metal, or make a real gap far too wide.", "r²SCAN+rVV10 can choose the wrong magnetic order for an end member, or give one to a crystal that really has none.", "Spin–orbit coupling is left out, which may narrow the gap.", "The distances are means over each shared site's 4 nearest atoms.", "The formation energy is relative to bcc V, fcc Al and rhombohedral Sb.", "Our list of phases has no other structure of this formula, so none was compared."], "values": {"band_gap_eV": 0.91, "mixing_energy_meV_per_atom": 8.3, "interaction_parameter_eV_per_shared_site": 0.085, "formation_energy_eV_per_atom": -0.056, "net_spin_moment_μB_per_atom": 0.27, "mean_sizes_of_spin_moments_in_atomic_spheres_μB": {"V": 2.08, "Sb": 0.05}, "density_g_per_cm3": 4.38, "volume_Å3_per_atom": 29.43, "volume_above_vegards_law_percent": 0.6, "mean_nearest_neighbour_distances_Å": {"Al–Sb": 2.67, "V–Sb": 2.68}}, "structure": {"cell": {"a": 6.175}, "sites": [[{"Al": 0.733, "V": 0.267}, "4a", 0, 0, 0], ["Sb", "4c", 0.25, 0.25, 0.25]], "relaxed_in": "r²SCAN+rVV10", "starting_structure": "one between the relaxed AlSb and VSb, both begun in the structure of AlSb, which is a measured one from the Crystallography Open Database"}, "ground_state": {"method": "r²SCAN+rVV10", "program": "dft", "energy_above_hull_meV_per_atom": 191}, "notes_on_the_results": {"notes": ["Among measured and predicted phases the hull is of AlSb (F-43m) and VSb (Cmcm), and lies 183 meV per atom below the end members in this structure, from which the mixing energy is taken.", "The structure is the supercell's average, in AlSb's symmetry, and the atoms lie up to 0.06 Å from its sites. A learned potential took the relaxation's first steps, and DFT finished it."]}, "run_times": {"this_property": ["r²SCAN+rVV10 single point, 16 runs: from 2 s (2 atoms, 1,024 k-points, light settings) to 1.9 min (8 atoms, 196 k-points, spin-polarised) on 4 vCPUs, summing to 6.7 min.", "r²SCAN+rVV10 single point (8 atoms, 256 k-points, spin-polarised, light settings): 16 s on 16 vCPUs (Intel Xeon).", "r²SCAN+rVV10 single point (60 atoms, 4×4×4 k-mesh, spin-polarised): 20 min on 32 vCPUs (Intel Xeon).", "r²SCAN+rVV10 relaxation, 6 runs: from 6 s (2 atoms, 6×6×6 k-mesh, 4 steps) to 94 s (4 atoms, 196 k-points, spin-polarised, 6 steps) on 4 vCPUs, summing to 3.2 min.", "r²SCAN+rVV10 relaxation, 3 runs (spin-polarised): from 26 s (2 atoms, 15×15×15 k-mesh, 3 steps) to 52 min (60 atoms, 3×3×3 k-mesh, 5 steps) on 16 vCPUs (Intel Xeon), summing to 55 min.", "r²SCAN+rVV10 single point with band energies, 5 runs (2 atoms): from 2 s (6×6×6 k-mesh, bands at 46 k-points) to 55 s (15×15×15 k-mesh, bands at 132 k-points, spin-polarised) on 4 vCPUs (Intel Xeon), summing to 2.4 min.", "r²SCAN+rVV10 single point with band energies, 2 runs (60 atoms, 4×4×4 k-mesh, spin-polarised): 30 min (bands at 8 k-points) and 32 min (bands at 68 k-points) on 32 vCPUs.", "r²SCAN+rVV10+SOC single point with band energies, 2 runs (2 atoms, 5×5×5 k-mesh): 12 s (with a search for the band edges) and 14 s (bands at 9 k-points) on 4 vCPUs (Intel Xeon).", "The learned potential PET-OMat, first guess at the structure, which DFT may not use (2 atoms): 10 s on 4 vCPUs (AMD EPYC).", "The learned potential PET-OMat, relaxations of the shaken end members, with the choice of their supercell (60 atoms): 1.7 min on 4 vCPUs (AMD EPYC).", "icet and the learned potential PET-OMat, search for a special quasirandom structure, and its relaxation to start DFT from (60 atoms): 31 s on 4 vCPUs (AMD EPYC).", "HSE06 single point (60 atoms, 8 k-points, spin-polarised): 1.7 h on 32 vCPUs (AMD EPYC).", "HSE06 single point, with its SCF unconverged, 2 runs (60 atoms, 8 k-points, spin-polarised): 16 to 25 min each on 32 vCPUs (AMD EPYC).", "Together these used 136 vCPU-hours.", "Of these, the runs added for a random alloy's supercell used 136 vCPU-hours.", "Its runs, timed or not, include those on its pure end members."]}}